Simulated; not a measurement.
{"formula": "YZrZn4", "space_group": "Pmmm", "property": "electric field gradients and quadrupole couplings", "method": {"name": "r²SCAN", "program": "dft", "known_error": "In our tests on 74 crystals, 83 quadrupole couplings of various elements lay typically 10% from the measured ones, and within 25% four times in five, though small ones can be far off."}, "notes": ["The gradients are for atoms at rest. Vzz is the tensor's principal value of largest size. A coupling is the size of eQVzz/h, for the isotope's tabulated quadrupole moment Q (Stone, IAEA, INDC(NDS)-0833, 2021). A site's number counts its element's sites in the structure's order."], "caution": "Some of these results are doubtful; see the notes after them.", "structure": {"cell": {"a": 3.352, "b": 4.348, "c": 7.544}, "sites": [["Y", "1a", 0, 0, 0], ["Zr", "1g", 0, 0.5, 0.5], ["Zn", "2s", 0.5, 0, 0.3394], ["Zn", "2t", 0.5, 0.5, 0.1747]], "relaxed_in": "r²SCAN", "starting_structure": "a calculated one from the Alexandria database"}, "values": {"sites": {"Y": {"Vzz_1e21_V_per_m2": -3.07, "asymmetry": 0.08}, "Zr": {"Vzz_1e21_V_per_m2": -9.98, "asymmetry": 0.01, "isotope": "91Zr", "quadrupole_coupling_size_MHz": 42.5, "highest_NQR_line_MHz": 12.7}, "Zn1": {"Vzz_1e21_V_per_m2": 6.38, "asymmetry": 0.16, "Vzz_axis": "along a", "isotope": "67Zn", "quadrupole_coupling_size_MHz": 18.8, "highest_NQR_line_MHz": 5.62}, "Zn2": {"Vzz_1e21_V_per_m2": 6.58, "asymmetry": 0.08, "Vzz_axis": "along a", "isotope": "67Zn", "quadrupole_coupling_size_MHz": 19.4, "highest_NQR_line_MHz": 5.81}}}, "ground_state": {"method": "r²SCAN", "program": "dft", "energy_above_hull_meV_per_atom": 45, "magnetic_order": "none"}, "notes_on_the_results": {"notes": ["At Y and Zr, a coarser mesh of k-points may change the gradient by up to a quarter, or by 0.04 × 10²¹ V/m² where it is small."]}, "run_times": {"this_property": ["r²SCAN single point with electric field gradients (6 atoms, 3,536 k-points): 16 s on 16 vCPUs (AMD EPYC).", "r²SCAN single point with electric field gradients (6 atoms, 1,680 k-points): 34 s on 4 vCPUs (AMD EPYC).", "Together these used 6.5 vCPU-minutes."]}}